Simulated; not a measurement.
{"formula": "Pb(HF2)F3", "space_group": "C2/c", "property": "refractive index and optical absorption", "method": {"name": "r²SCAN+rVV10 by independent particles, moved to HSE06's gap, without excitons, local fields, phonons or spin–orbit coupling", "program": "dft", "known_error": "In our tests on 54 crystals with direct gaps over 1.2 eV, it missed the refractive index measured below the gap by 3% on average, while Abbe numbers were about a quarter too high, and absorption near the edge was often only half the measured."}, "notes": ["Local fields would lower the index and the absorption most for light polarised perpendicular to its chains. If p, d or f levels of Pb form a band edge, spin–orbit coupling mixes them, which can brighten a weak or forbidden transition, though not one that parity forbids, and can shrink the spread between polarisations.", "The onsets rest on HSE06's gap, which is too narrow in such halides, and leave out excitons, which lower a real edge and so take back part of that error. In our tests on five, that gap lay from 1.5 eV under the measured edge of absorption to 0.3 above it.", "The remaining notes are on the crystal's structure and ground state.", "The gap of a halide in r²SCAN+rVV10 is typically 25 to 35% too narrow, by our tests."], "structure": {"cell": {"a": 9.829, "b": 5.229, "c": 8.19, "beta": 124.72}, "sites": [["Pb", "4a", 0, 0, 0], ["H", "4e", 0, 0.3654, 0.25], ["F", "4e", 0, 0.8624, 0.25], ["F", "8f", 0.0631, 0.3518, 0.4176], ["F", "8f", 0.2337, 0.1038, 0.1751]], "relaxed_in": "r²SCAN+rVV10", "starting_structure": "a calculated one from the Alexandria database"}, "values": {"refractive_index_at_long_wavelengths": 1.61, "electronic_permittivity": 2.59, "refractive_index_at_589_nm": 1.64, "refractive_index_at_589_nm_by_polarisation": {"along b": 1.56, "at 10° from c": 1.62, "at 45° from a": 1.72}, "birefringence_at_long_wavelengths": 0.14, "birefringence_at_589_nm": 0.151, "abbe_number": 34, "onset_of_direct_absorption_at_1_per_μm_eV": 4.57, "onset_above_band_gap_eV": 0.24, "onset_of_direct_absorption_at_10_per_μm_eV": 5.18, "direct_absorption_at_589_nm_per_μm": 0, "efficiency_of_an_ideal_solar_cell_0.5_μm_thick_by_direct_absorption_percent": 0.0}, "ground_state": {"method": "r²SCAN+rVV10", "program": "dft", "energy_above_hull_meV_per_atom": 63, "magnetic_order": "none"}, "notes_on_the_results": {"notes": ["Every transition is moved up by 1.31 eV, which makes the least direct gap 4.33 eV, as in HSE06. That is also its band gap.", "The transition across r²SCAN+rVV10's least direct gap, at Γ, is forbidden or nearly so: its Kane energy 2|p|²/m is under 0.01 eV. The first transition at that point whose mean Kane energy is 1 eV or more lies 0.70 eV higher.", "Some polarisation reaches 1 per μm at 4.49 eV, and at 4.94 eV all of them do, a spread of 0.46 eV. The first polarisation lies along b and the last nearly perpendicular to the bc plane, 90° apart.", "Up to 11 eV, the mean ε₂, smoothed by 0.1 eV, has peaks of 1.7 at 6.3 eV and 3.2 at 8.0 eV."]}, "run_times": {"this_property": ["HSE06 single point with band energies (14 atoms, 60 k-points, bands at 4 k-points): 21 s on 16 vCPUs (Intel Xeon).", "r²SCAN+rVV10 single point with independent-particle optics (14 atoms, 108 k-points, 90 bands, k·p interpolation between the k-points): 56 s on 4 vCPUs (Intel Xeon).", "r²SCAN+rVV10 single point with independent-particle optics (14 atoms, 108 k-points, 1 k-point for the optics, 22 empty bands): 31 s on 4 vCPUs (Intel Xeon).", "Together these used 11 vCPU-minutes."]}}